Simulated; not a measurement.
{"formula": "Ba2RhPt3Sn4", "space_group": "P-4m2", "property": "plasma frequency and Fermi velocity", "method": {"name": "r²SCAN", "program": "The DFT code and BoltzTraP2 26.3.1", "known_error": "In our tests on 28 metals, its plasma frequencies missed the measured ones by 13% in the median and were mostly too high, most of all in the magnets Fe and FeSn, at 1.7 and 2.6 times the measured."}, "notes": ["BoltzTraP2 interpolated the bands from 228 irreducible k-points. The sums over the Fermi surface are at 300 K, without spin–orbit coupling. The plasma frequency is Drude's, unscreened. All electrons are taken to have one mean free path λ, which isn't calculated. Correlations that make electrons heavier are left out."], "structure": {"cell": {"a": 4.731, "c": 10.731}, "sites": [["Ba", "2g", 0, 0.5, 0.2455], ["Rh", "1a", 0, 0, 0], ["Pt", "1b", 0.5, 0.5, 0], ["Pt", "2g", 0, 0.5, 0.6269], ["Sn", "1c", 0.5, 0.5, 0.5], ["Sn", "1d", 0, 0, 0.5], ["Sn", "2g", 0, 0.5, 0.8821]], "relaxed_in": "r²SCAN", "starting_structure": "a calculated one from the Alexandria database"}, "values": {"plasma_frequency_eV": 4.03, "rms_fermi_velocity_1e5_m_per_s": 5.43, "resistivity_times_mean_free_path_1e-16_ohm_m2": 17.1, "lowest_plasma_frequency_eV": 2.49, "highest_plasma_frequency_eV": 4.61, "resistivity_times_mean_free_path_along_best_axis_1e-16_ohm_m2": 12.9, "resistivity_times_mean_free_path_along_worst_axis_1e-16_ohm_m2": 48.9}, "ground_state": {"method": "r²SCAN", "program": "dft", "energy_above_hull_meV_per_atom": 11, "magnetic_order": "none"}, "notes_on_the_results": {"notes": ["The plasma frequency is 4.61 eV in the ab plane and 2.49 along c, with a root mean square of 4.03. On their own k-mesh, these sums have 0.51 states per eV and atom at the Fermi level.", "The resistivity times λ is 12.9 × 10⁻¹⁶ Ω m² in the ab plane and 48.9 along c, with a harmonic mean of 17.1."]}, "run_times": {"this_property": ["r²SCAN single point with band energies (10 atoms, 196 k-points, bands at 40 k-points): 19 s on 4 vCPUs (AMD EPYC).", "r²SCAN single point with band energies, 4 runs (10 atoms, 196 k-points): from 12 s (bands at 98 k-points) to 43 s (bands at 320 k-points) on 16 vCPUs (AMD EPYC), summing to 1.7 min.", "BoltzTraP2, band interpolation and Boltzmann transport, 3 runs (10 atoms, 8 bands): from 6 s (40 irreducible k-points) to 9 s (228 irreducible k-points) on 4 vCPUs (AMD EPYC), summing to 22 s.", "Together these used 30 vCPU-minutes."]}}